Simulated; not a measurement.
{"formula": "AgGaGeSe4", "space_group": "I-4", "property": "dielectric response", "method": {"name": "r²SCAN perturbation theory for the field, and r²SCAN+rVV10 finite displacements for the vibrations, at 0 K", "program": "dft", "known_error": "In our tests against measurements, in r²SCAN, electronic permittivities over 5, in transition metals' compounds, were typically 16% too high (12 crystals), and static ones under 20 in those compounds were 13% off (10, mostly measured at room temperature)."}, "notes": ["The indices and the reflectance, at normal incidence, hold well below the gap and above the vibrations, and the polarisability is by Clausius and Mossotti's relation. A single permittivity is a mean over directions, and the single index and the reflectance follow from the mean electronic permittivity. The principal indices are listed lowest first, and the birefringence is their spread.", "Tensors have x along a and y in the plane of a and b, and a Born tensor is that of the atom at its site's listed position, with a row for each direction of the field.", "The listed frequencies are harmonic, at Γ and transverse, with each degenerate set given once. Stability away from Γ wasn't calculated.", "The static permittivity is for a cell that keeps its shape, so it leaves out any part from a piezoelectric strain.", "The remaining notes are on the crystal's structure and ground state.", "r²SCAN+rVV10 puts Cu's and Ag's filled d levels too high, so such a compound's gap is typically 0.6 to 1.1 eV too narrow, and can close."], "caution": "The crystal's structure or ground state is in some doubt; see the notes after the results.", "structure": {"cell": {"a": 5.887, "c": 10.25}, "sites": [["Ag", "2a", 0, 0, 0], ["Ga", "2b", 0, 0, 0.5], ["Ge", "2c", 0, 0.5, 0.25], ["Se", "8g", 0.2343, 0.2349, 0.3615]], "relaxed_in": "r²SCAN+rVV10", "starting_structure": "a calculated one from the Alexandria database"}, "values": {"static_permittivity": 9.87, "electronic_permittivity": 7.26, "ionic_permittivity": 2.6, "refractive_index": 2.69, "principal_refractive_indices": [2.688, 2.688, 2.709], "birefringence": 0.021, "reflectance_below_the_gap": 0.21, "electronic_polarisability_Å3_per_formula_unit": 28.7, "static_permittivity_tensor": [[9.78, 0, 0], [0, 9.78, 0], [0, 0, 10.0]], "electronic_permittivity_tensor": [[7.22, 0, 0], [0, 7.22, 0], [0, 0, 7.34]], "born_charges_e": [{"site": "Ag", "mean": 1.05, "tensor": [[1.15, -0.04, 0], [0.04, 1.15, 0], [0, 0, 0.83]]}, {"site": "Ga", "mean": 2.7, "tensor": [[2.67, -0.9, 0], [0.9, 2.67, 0], [0, 0, 2.78]]}, {"site": "Ge", "mean": 2.8, "tensor": [[2.74, 0.49, 0], [-0.49, 2.74, 0], [0, 0, 2.93]]}, {"site": "Se", "mean": -1.64, "tensor": [[-1.31, 0.02, 0], [-0.21, -1.97, 0.68], [-0.27, 0.75, -1.63]]}], "infrared_active_frequencies_cm-1": [48, 67, 101, 128, 151, 162, 240, 241, 253, 279], "permittivity_that_each_adds": [0.41, 0.04, 0.1, 0.19, 0.16, 0.18, 0.39, 0.73, 0.11, 0.3], "other_optical_frequencies_cm-1": [131, 177, 208], "highest_polar_longitudinal_frequency_cm-1": 292}, "ground_state": {"method": "r²SCAN+rVV10", "program": "dft", "energy_above_hull_meV_per_atom": 8, "magnetic_order": "none"}, "notes_on_the_results": {"notes": ["Of the 2.60 that the ions add to the mean permittivity, 0.73 comes from the vibration at 241 cm⁻¹ (kinetic energy 50% Ga and 48% Se), 0.41 from that at 48 cm⁻¹ (47% Se and 45% Ag) and 0.39 from that at 240 cm⁻¹ (50% Se and 50% Ge). The polar vibrations' mean frequency, weighted by what each adds and taken over inverse squares, is 102 cm⁻¹.", "The lowest optical vibration's kinetic energy is 47% Se and 45% Ag, and the highest one's 60% Ge and 37% Se.", "The remaining notes are on the crystal's structure and ground state.", "The crystal lies 8 meV per atom above another structure of this formula, one from our own calculations in space group I-4 too but with its atoms arranged differently."]}, "run_times": {"this_property": ["r²SCAN+rVV10 finite-difference Γ-point phonons with their ground state (7 atoms, 5×5×5 k-mesh): 54 s on 16 vCPUs (Intel Xeon).", "r²SCAN DFPT permittivity and Born charges with their ground state (7 atoms, 5×5×5 k-mesh, further k-points of its own for the field's response): 17 s on 16 vCPUs (AMD EPYC).", "Together these used 19 vCPU-minutes."]}}